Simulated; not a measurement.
{"property": "capture of carriers at a defect's level", "host": "polar orthorhombic HfO₂", "formula": "HfO2", "space_group": "Pca2_1", "defect": "Sr on a site of Hf", "symbol": "Sr_Hf", "level": "(0/-1)", "series": ["Capture at the levels of Sr_Hf in polar orthorhombic HfO₂", "Capture at the (0/-1) level of Sr_Hf in polar orthorhombic HfO₂, alone and with a neighbouring defect", "Capture at the (0/-1) level of defects on a site of Hf in polar orthorhombic HfO₂", "Capture at the (0/-1) level of Sr on a cation's site, in several hosts"], "method": "Every value is calculated by DFT, and not measured, in our plane-wave PAW DFT code. Each is under its method's name: the screened hybrid HSE06; DD-r²SCAN, which is r²SCAN with a share of 1/ε∞ = 0.212 of unscreened exact exchange; the middle-range hybrid HISS; or plain r²SCAN, whose gap is too narrow. The cell has 144 sites, on r²SCAN's lattice, with one mean-value k-point and smooth cutoffs centred on 510 eV (HSE06 and HISS) and 540 eV (DD-r²SCAN and r²SCAN). Each charge's start came from a search of many sites, shapes and spins in r²SCAN and HSE06, on an earlier build. HSE06 relaxed those starts. To find two states that a downhill path joins, one charge's structure is then given the other charge and relaxed. Each method relaxed both states at those spins, and followed each along the line through the minima, with closed shells kept unpolarised. Lower electronic states were searched for at both minima's structures, and not at the other points. The points take a looser SCF tolerance than the default, which moved a test's energy by under 0.2 meV. Where the carrier leaves its orbital on the defect, the difference of the two curves is extended as a straight line. Levels have Kumagai and Oba's correction (Phys. Rev. B 89, 195205), and count from that method's own band edges. The ions beyond the cell are added, as a second vibration that a point charge displaces, to the relaxation energies, Huang–Rhys factors, light, barriers and cross-sections. Cross-sections follow Alkauskas, Yan and Van de Walle (Phys. Rev. B 90, 075202), on each method's anharmonic curves. All take HSE06's electron–phonon coupling with the bands within 26 meV of the edge, uncorrected for the cell's charge, and a point charge's Sommerfeld factor at HSE06's harmonic mean mass. That analysis is by our own code. There is no spin–orbit coupling, dispersion term, vibrational entropy or narrowing of the gap by vibrations.", "lab_check": {"result": "This kind missed most of the marks that were set before it was compared with measurements. Only its levels passed. The figures are HSE06's, mostly for Si, Ge and GaN, and no gate oxide or silicon nitride was checked.", "levels": "Passed in HSE06 and DD-r²SCAN, and missed in the other two. 55 of 57 were found, and missed by 0.13 eV on average (10% of the gap), and by up to 0.67. DD-r²SCAN's missed by 0.13, HISS's by 0.18 and r²SCAN's by 0.28. Differences within a host missed by 0.14 eV, which is 90% of their mean size, though those over 0.2 eV had the right sign in 93% of pairs. The only three in oxides (Ga₂O₃ and ZnO) were all about 0.4 eV too shallow (34 to 71% of their depth). HSE06's gaps of GaN and AlN are 8% too narrow, and the other hybrids' 5 to 16% too wide. Oxides' gaps may be further off.", "relaxation_energies": "Missed. 20 were too large by 0.17 eV on average (53% of the measured mean), as an offset and not a factor, and the other hybrids' were larger still. In GaN about 0.07 eV of that comes from how the measured ones are defined. Changes within a host were good to 28%, and those over 0.1 eV had the right sign in 96% of pairs. Ten phonon energies were 37% too low, largely as they leave out the ions beyond the cell.", "light": "Missed. All 16 energies were too low, by 0.45 eV on average (17%; DD-r²SCAN's missed by 12% and HISS's by 11%) and by up to 1.3 in ZnO, though changes over 0.2 eV within a host all had the right sign. Ten widths in GaN were within 11% on average, but their order was unreliable.", "cross_sections": "Missed badly. 30 of 44 got a value. The 16 that release under three times their relaxation energy were off by a median factor of 10, and by up to 10⁵. The other 14 were off by a median factor of about 6,000, and by up to 10¹⁰ or more, nearly all too low, as were all 7 at attractive centres.", "barriers": "Missed. The cross-sections' own had a value for only 11, which missed by 0.02 eV on average, or as much as their size. Of the 16 classical barriers on the curves, 8 were under 0.1 eV, and the rest were 0.12 to 2.3 eV. So a high barrier or a small cross-section here doesn't show that the real capture is slow."}, "known_error": "A random sample, of 69 levels of 25 defects, was repeated in HSE06 in a cell about twice as large, at one k-point. In gaps over 2 eV the levels moved by 0.3% of the gap on average, the relaxation energies by 1.5% of their mean and the barriers by 5% of theirs. In narrower gaps those were 1.3%, 7% and 27%, the last mostly in a few cases. Cross-sections typically moved under twofold, but at worst by over 10⁵ (in Ge). By the later, fuller set of those repeats, about one in nine distances between the minima, and one in seven Huang–Rhys factors, moved by 10% or more. Searching 26 crossings in all coordinates changed their barriers by about 20% of their mean, and lowered 5 by over 0.1 eV. In a small cell, VASP's HSE06 repeated 172 sums of the two relaxation energies to 0.3% of their mean in the wider gaps, and to 0.5% in the narrower. In one more it ended in another electronic state, and was 55% higher. A barrier that rests on an extended curve is rough. Searching 61 defects again, with three times the random moves, found a lower state at 7 of their 183 stable charges (4%).", "definitions": "Q is the mass-weighted distance along the straight line from the higher charge's minimum (x = 0) to the lower's (x = 1). A charge's relaxation energy is its energy at the other's structure above its own minimum. Its phonon energy is from the cell's curvature along Q about that minimum, and its Huang–Rhys factor counts the phonons in its relaxation. A barrier on the curves is the least classical energy at which the two states meet, with the carrier at its band's edge. Tunnelling or a crossing off the line can make a real activation energy far lower, and a repulsive centre's field adds to it. Marcus's is (released − λ)²/4λ, for the mean relaxation energy λ, where the two are within twofold. A capture is inverted if it releases more than the final charge's relaxation energy. Light's energies are vertical ones, between the level and that band's edge. They're given where they lie in the gap and both charges keep the carrier on the defect, and don't show that it glows. A width is at half height, for a Gaussian. It takes one vibration along the line for all those in the cell, and so is narrower than they would give wherever soft and stiff ones both take part. A cross-section is for direct capture by many phonons alone, into one final structure, and is the coefficient over √(3kT/m), with the density-of-states mass. It leaves out capture through excited or hydrogen-like states, other vibrations, Auger capture and light, so a real one can be far larger. The carrier is taken to be in its band, though many oxides trap holes by themselves. A host's atom between the sites, with an empty site beside it, has sometimes just swung aside by about 1 Å, with its bonds whole. A small v is a vacancy.", "notes_with_values_in_HSE06_unless_they_name_another_method": ["Some of these results are doubtful; see the notes after them."], "band_gap_eV": {"HSE06": 6.09, "DD-r²SCAN": 6.88, "HISS": 6.97, "r²SCAN": 4.94}, "level_above_valence_band_eV": {"HSE06": 1.3, "DD-r²SCAN": 1.52, "HISS": 1.86, "r²SCAN": 0.28}, "distance_between_the_minima_u½Å": {"HSE06": 6.86, "DD-r²SCAN": 6.66, "HISS": 6.97, "r²SCAN": 6.79}, "longest_move_of_an_atom_Å": {"HSE06": 0.48, "DD-r²SCAN": 0.46, "HISS": 0.53, "r²SCAN": 0.43}, "part_of_each_relaxation_energy_from_ions_beyond_the_cell_eV": 0.29, "states": [{"charge": 0, "net_spin_μB": 0, "structure_in_HSE06": "One Sr lies on a 7-fold site of Hf, with 8 O at 2.33 to 2.87 Å. Of the host's other atoms, these have drawn together: Hf–O from 3.25 to 2.34 Å and O–O from 2.52 to 1.45 Å.", "relaxation_energy_eV": {"HSE06": 2.14, "DD-r²SCAN": 2.25, "HISS": 2.9, "r²SCAN": 0.96}, "phonon_energy_meV": {"HSE06": 33, "DD-r²SCAN": 34, "HISS": 35, "r²SCAN": 31}, "Huang_Rhys_factor": {"HSE06": 59.0, "DD-r²SCAN": 61.0, "HISS": 77.0, "r²SCAN": 25.0}}, {"charge": -1, "net_spin_μB": 1, "structure_in_HSE06": "One Sr lies on a 7-fold site of Hf, with 8 O at 2.32 to 3.05 Å.", "relaxation_is_a_rough_one_from_an_extended_curve_in": "HSE06, DD-r²SCAN, HISS and r²SCAN", "relaxation_energy_eV": {"HSE06": 4.38, "DD-r²SCAN": 4.43, "HISS": 4.9, "r²SCAN": 3.93}, "phonon_energy_meV": {"HSE06": 24, "DD-r²SCAN": 24, "HISS": 24, "r²SCAN": 21}, "Huang_Rhys_factor": {"HSE06": 170.0, "DD-r²SCAN": 170.0, "HISS": 190.0, "r²SCAN": 170.0}}], "electron_capture": {"reaction": "Sr_Hf(0) + e⁻ → Sr_Hf(-1)", "centre": "neutral", "energy_released_eV": {"HSE06": 4.79, "DD-r²SCAN": 5.36, "HISS": 5.11, "r²SCAN": 4.66}, "barrier_rests_on_an_extended_curve_in": "HSE06, DD-r²SCAN, HISS and r²SCAN", "barrier_on_the_curves_eV": {"HSE06": "0.0 to 0.2, by where the extension begins", "DD-r²SCAN": "0.1 to 0.4, by where the extension begins", "HISS": 0.0, "r²SCAN": "0.0 to 0.9, by where the extension begins"}, "Marcus's_barrier_eV": {"DD-r²SCAN": 0.3, "HISS": 0.09}, "no_cross_section": "No usable electron–phonon coupling was obtained."}, "hole_capture": {"reaction": "Sr_Hf(-1) + h⁺ → Sr_Hf(0)", "centre": "attractive", "energy_released_eV": {"HSE06": 1.3, "DD-r²SCAN": 1.52, "HISS": 1.86, "r²SCAN": 0.28}, "Marcus's_barrier_eV": {"DD-r²SCAN": 0.25, "HISS": 0.27}, "no_cross_section": "No usable electron–phonon coupling was obtained."}, "agreement_between_methods": {"the_level_lies": {"in the gap's lower half": "HSE06, DD-r²SCAN, HISS and r²SCAN"}, "the_electron's_capture_is": {"inverted": "HSE06, DD-r²SCAN, HISS and r²SCAN"}, "the_hole's_capture_is": {"not inverted": "HSE06, DD-r²SCAN, HISS and r²SCAN"}, "range_of_λ_among_the_hybrids_as_percent_of_its_mean": 18}, "atoms_in_HSE06": {"orbital_that_takes_the_carrier": "By Löwdin's projections at x = 0.5 and one k-point, which can make like atoms differ, it has 44% on O7 (mostly p) and 41% on O8 (mostly p), and 9% on the half of the atoms that is furthest from the defect.", "bonds_and_near_distances_that_change_most_Å_from_0_to_-1": ["Hf1–O9 2.340 → 3.094", "O7–O8 1.454 → 2.077", "Hf1–O8 2.580 → 2.206", "O7–Sr1 2.653 → 2.325", "O8–Hf3 2.367 → 2.177", "O7–Hf2 2.930 → 3.106"], "columns": "atom | place at x = 0, in Å from the defect's middle | move to x = 1, in Å | moments at x = 0 and 1, in μB | Bader charges likewise", "nearest_atoms": ["Sr1 | 0.00 0.00 0.00 | -0.06 0.11 0.02 | 0.00 0.04 | 1.61 1.60", "O1 | 1.37 1.32 1.34 | 0.01 0.01 0.02 | 0.00 0.00 | -1.38 -1.38", "O2 | -1.99 -0.91 -0.86 | -0.03 0.02 0.01 | 0.00 0.00 | -1.38 -1.37", "O3 | -0.77 -0.85 2.12 | 0.03 0.04 0.03 | 0.00 0.00 | -1.36 -1.36", "O4 | 1.53 1.32 -1.37 | 0.01 0.01 0.01 | 0.00 0.00 | -1.39 -1.39", "O5 | -1.32 1.67 -1.34 | -0.02 0.04 -0.01 | 0.00 0.00 | -1.39 -1.40", "O6 | -1.41 1.62 1.33 | -0.02 0.03 0.02 | 0.00 0.01 | -1.38 -1.38", "O7 | 1.05 -2.29 -0.83 | -0.30 0.37 0.07 | 0.00 0.56 | -0.75 -1.00", "Hf1 | 2.85 -2.28 0.32 | -0.26 -0.20 -0.26 | 0.00 0.00 | 2.75 2.77", "O8 | 1.30 -3.67 -1.21 | 0.12 -0.16 -0.04 | 0.00 0.33 | -0.77 -1.19", "O9 | 4.34 -0.99 1.57 | 0.18 0.20 0.20 | 0.00 0.00 | -1.42 -1.40", "Hf2 | -0.20 -4.79 0.06 | 0.03 0.00 -0.04 | 0.00 0.00 | 2.78 2.78", "Hf3 | 2.88 -4.83 -2.54 | -0.04 0.00 -0.01 | 0.00 0.02 | 2.77 2.77"]}, "curves_in_HSE06": {"columns": "x | Q in u½Å | the cell's energy in eV above its own minimum, of Sr_Hf(0) | of Sr_Hf(-1). Brackets mark a point that the curve leaves out, as one charge's electrons are changing their state there or before it, and a dash one that wasn't obtained.", "points": ["-0.51 | -3.48 | 2.653 | –", "-0.40 | -2.73 | 1.444 | –", "-0.28 | -1.92 | 0.630 | –", "-0.18 | -1.27 | 0.247 | (5.065)", "0.00 | 0.00 | 0.000 | (4.122)", "0.25 | 1.71 | 0.291 | 2.210", "0.50 | 3.43 | 0.903 | 0.906", "0.75 | 5.14 | 1.500 | 0.212", "1.00 | 6.86 | 1.852 | 0.000", "1.20 | 8.23 | (2.038) | 0.125", "1.44 | 9.88 | (2.355) | 0.583", "1.69 | 11.61 | – | 1.420", "1.93 | 13.23 | – | 2.686"]}, "host_crystal": {"primitive_cell_Å": ["0.0000 5.0301 0.0000", "0.0000 0.0000 5.0588", "5.2461 0.0000 0.0000"], "supercell_matrix": [[-2, 1, -1], [1, -2, -1], [-1, -2, 1]], "nearest_image_Å": 12.4, "means_over_directions_in_r²SCAN": {"optical_permittivity": 4.71, "static_permittivity": 21.6, "mean_longitudinal_optical_phonon_meV": 81}, "masses_of_one_band_and_valley_in_HSE06": {"electron": {"density_of_states": 1.9, "harmonic_mean": 1.8}, "hole": {"density_of_states": 3.5, "harmonic_mean": 1.9}}}, "notes_on_the_results": {"notes_with_values_in_HSE06_unless_they_name_another_method": ["At the other charge's structure Sr_Hf(0) has a lower electronic state than the one whose values are given: by 0.64 eV in HSE06 (net spin 2 μB), 0.79 eV in DD-r²SCAN (net spin 2 μB), 0.96 eV in HISS (net spin 0 μB) and 0.38 eV in r²SCAN (net spin 2 μB).", "Sr_Hf(-1) is never the lowest charge (a negative U), by at least 0.10 eV: 0 and -2 are equal at 1.19 eV from the valence band's edge.", "In r²SCAN the relaxation energy of Sr_Hf(0) is from a calculated point that the curves leave out, where the carrier has partly spread. The extended curve passes above it, at 1.20 eV, since the spreading lowers that point and the extension can overshoot."]}, "run_times": ["HSE06 relaxation and search for lower electronic states in our DFT code, 3 runs (144 atoms): 28 to 39 s each on one H100.", "HSE06 in our DFT code: both charges' relaxations, the points of both curves, and the searches for lower electronic states (144 atoms): 279 s on one H100.", "HSE06 relaxation of the perfect supercell, and band edges in the primitive cell, in our DFT code (144 atoms): 20 s on one H200.", "HSE06 electron–phonon couplings with the band edges in our DFT code (144 atoms): 83 s on one H100.", "DD-r²SCAN in our DFT code: both charges' relaxations, the points of both curves, and the searches for lower electronic states (144 atoms): 392 s on one H100.", "DD-r²SCAN relaxation of the perfect supercell, and band edges in the primitive cell, in our DFT code (144 atoms): 23 s on one H200.", "HISS in our DFT code: both charges' relaxations, the points of both curves, and the searches for lower electronic states (144 atoms): 349 s on one H100.", "HISS relaxation of the perfect supercell, and band edges in the primitive cell, in our DFT code (144 atoms): 46 s on one H200.", "r²SCAN in our DFT code: both charges' relaxations, the points of both curves, and the searches for lower electronic states (144 atoms): 1,306 s on 32 vCPUs (Intel Xeon 6975P-C).", "r²SCAN relaxation of the perfect supercell, and band edges in the primitive cell, in our DFT code (144 atoms): 34 s on 32 vCPUs (AMD EPYC)."]}